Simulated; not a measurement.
{"formula": "CoTc2O8", "space_group": "P-3m1", "property": "relaxed structure and formation energy", "method": {"name": "r²SCAN+U+rVV10 (U = 2.3 eV on Co)", "program": "dft", "known_error": "On oxides and halides with a U in our tests, it missed measured formation enthalpies by 0.03 eV per atom and volumes by 2% on average. Its competing phases and elements may have used any of our builds. Put on one zero, their energies agreed within 0.13 meV per atom in nine of ten, but about one magnetic run in fifty ended in another state."}, "notes": ["The hull is built from a list of measured and predicted phases of these elements, in the same method. Most of those were relaxed by a learned potential and then loosely by DFT, which in a few left the potential's cell as it was.", "The energies of the metals with a U, and of O₂, F₂ and Cl₂, each have a shift that is fitted to measured formation enthalpies.", "The density takes Tc's mass number as 98.", "A label such as O1 counts that element's sites, in the structure's order.", "The formation energy is relative to Co's fitted energy, hcp Tc and O₂'s fitted energy.", "Our list of phases has no other structure of this formula, so none was compared.", "Technetium has no stable isotope, so this crystal is radioactive.", "In our tests on oxides, the gap in r²SCAN with a U missed measured ones by 0.5 eV on average, and was about as often too wide as too narrow.", "r²SCAN+U+rVV10 can choose the wrong magnetic order, or give one to a crystal that really has none."], "caution": "Some of these results are doubtful; see the notes after them.", "values": {"formation_energy_eV_per_atom": -1.501, "energy_above_hull_meV_per_atom": 0, "band_gap_eV": 2.47, "gap_is_direct": false, "least_direct_gap_eV": 2.54, "density_g_per_cm3": 3.84, "volume_Å3_per_atom": 15.04, "magnetic_order": "ferromagnetic", "kind_of_order_is_decided_in_this_method": false, "net_moment_μB_per_formula_unit": 3.0, "dimensions_of_bonding": 2, "is_polar": false, "nearest_neighbours_Å": {"Tc–O": 1.69, "Co–O": 2.03}, "neighbours": {"Co": "6 O at 2.03 Å [CoO₆ octahedron]", "Tc": "4 O (1 at 1.69 and 3 at 1.72 Å) [TcO₄ tetrahedron]", "O1": "1 Tc at 1.69 Å", "O2": "1 Tc at 1.72 Å and 1 Co at 2.03 Å (Tc–O–Co 165°)"}, "shortest_distances_of_other_pairs_Å": {"Co–Tc": 3.72}, "lowest_mixture_of_other_formulas": [{"formula": "Tc2O7", "space_group": "Pbca", "share_of_atoms": 0.643, "formation_energy_eV_per_atom": -1.428, "structure_is_from": "the Materials Project"}, {"formula": "Co3O4", "space_group": "Fd-3m", "share_of_atoms": 0.212, "formation_energy_eV_per_atom": -1.294, "structure_is_from": "the Materials Project"}, {"formula": "Tc18O49", "space_group": "P2/m", "share_of_atoms": 0.145, "formation_energy_eV_per_atom": -1.577, "structure_is_by_analogy": true}], "energy_above_that_mixture_meV_per_atom": -79}, "structure": {"cell": {"a": 5.711, "c": 5.859}, "sites": [["Co", "1a", 0, 0, 0], ["Tc", "2d", "1/3", "2/3", 0.2927], ["O", "2d", "1/3", "2/3", 0.5813], ["O", "6i", 0.1692, 0.8308, 0.1964]], "relaxed_in": "r²SCAN+U+rVV10 (U = 2.3 eV on Co)", "before_relaxation": {"source": "a guess, made by putting other elements into another crystal's structure, and relaxing or resizing it with learned potentials", "space_group": "P-3m1", "cell": {"a": 5.621, "c": 6.312}, "sites": [["Co", "1a", 0, 0, 0], ["Tc", "2d", "1/3", "2/3", 0.2752], ["O", "2d", "1/3", "2/3", 0.5426], ["O", "6i", 0.1674, 0.8326, 0.1826]]}}, "notes_on_the_results": {"notes": ["DFT reaches this structure both by itself and after a learned potential has taken the relaxation's first steps. No distortion of lower symmetry was looked for, except any that an order of spins or orbitals brings, so the crystal may be unstable against one.", "Another state ties with parallel spins, which are shown by convention.", "Through its 6 O, Co shares corners with 6 Tc. Through its 4 O, Tc shares corners with 3 Co.", "The strongest bonds, judged by their lengths, form layers, and the shortest contact between those is O–O at 3.14 Å.", "The magnetic order is undecided, since the lowest states are too close to rank with confidence.", "The gap depends on the order: in r²SCAN+U+rVV10 and on the same k-points, another state, with opposed spins and no net moment, has a gap that is 0.06 eV wider.", "Occupations of the d shells' natural orbitals, out of 1 for each spin, with U = 2.3 eV on Co: Co, majority 0.99 × 3, 0.98 × 2 and minority 0.97 × 2, 0.11 × 2, 0.04.", "The electrons with a U may settle in several states, and this is the lowest that a search found in this cell.", "The band gap is indirect, from L to H. Both edges of the gap belong to the minority spin. The least direct gap within one spin lies at a point near k = (0.46, 0, 0.38). Here k is in the reciprocal axes of the conventional cell."]}, "run_times": {"relaxation_and_ground_state": ["The learned potential PET-OMat, first guess at the structure, which DFT may not use (11 atoms): 9 s on 4 vCPUs (AMD EPYC).", "r²SCAN+U+rVV10 single point, 12 runs: from 5 s (11 atoms, 4×4×4 k-mesh, light settings) to 13 s (11 atoms, 6×6×6 k-mesh, spin-polarised, light settings) on 4 vCPUs (AMD EPYC), summing to 1.9 min.", "r²SCAN+U+rVV10 single point, 6 runs (spin-polarised, light settings): from 8 s (22 atoms, 32 k-points) to 18 s (44 atoms, 16 k-points) on 16 vCPUs, summing to 76 s.", "r²SCAN+U+rVV10 search for the lowest filling of the orbitals, 3 runs (11 atoms, 18 k-points, spin-polarised, light settings): 10 s to 2.9 min each on 4 vCPUs (AMD EPYC), summing to 5.4 min.", "r²SCAN+U+rVV10 relaxation, 8 runs (spin-polarised): from 7 s (11 atoms, 384 k-points, 2 steps) to 18 s (22 atoms, 36 k-points, 8 steps) on 16 vCPUs (AMD EPYC), summing to 96 s.", "r²SCAN+U+rVV10 relaxation (11 atoms, 48 k-points, spin-polarised, 2 steps): 10 s on 4 vCPUs (AMD EPYC).", "r²SCAN+U+rVV10 single point with band energies, 2 runs (11 atoms, 384 k-points, spin-polarised): 8 s (bands at 48 k-points) and 14 s (bands at 79 k-points) on 16 vCPUs (AMD EPYC).", "Together these used 82 vCPU-minutes."]}}